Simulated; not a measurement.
{"formula": "Sc2HfTiP4", "space_group": "P2/m", "property": "plasma frequency and Fermi velocity", "method": {"name": "r²SCAN", "program": "The DFT code and BoltzTraP2 26.3.1", "known_error": "In our tests on 28 metals, its plasma frequencies missed the measured ones by 13% in the median and were mostly too high, most of all in the magnets Fe and FeSn, at 1.7 and 2.6 times the measured."}, "notes": ["BoltzTraP2 interpolated the bands from 2869 irreducible k-points. The sums over the Fermi surface are at 300 K, without spin–orbit coupling. The plasma frequency is Drude's, unscreened. All electrons are taken to have one mean free path λ, which isn't calculated. Correlations that make electrons heavier are left out."], "values": {"plasma_frequency_eV": 4.56, "rms_fermi_velocity_1e5_m_per_s": 5.45, "resistivity_times_mean_free_path_1e-16_ohm_m2": 13.8, "lowest_plasma_frequency_eV": 4.34, "highest_plasma_frequency_eV": 4.76, "resistivity_times_mean_free_path_along_best_axis_1e-16_ohm_m2": 13.0, "resistivity_times_mean_free_path_along_worst_axis_1e-16_ohm_m2": 15.0}, "structure": {"cell": {"a": 6.357, "b": 3.674, "c": 6.407, "beta": 109.36}, "sites": [["Sc", "1a", 0, 0, 0], ["Sc", "1e", 0.5, 0.5, 0], ["Hf", "1f", 0, 0.5, 0.5], ["Ti", "1g", 0.5, 0, 0.5], ["P", "2m", 0.2536, 0, 0.7441], ["P", "2n", 0.2589, 0.5, 0.2602]], "relaxed_in": "r²SCAN", "starting_structure": "a calculated one from the Alexandria database"}, "ground_state": {"method": "r²SCAN", "program": "dft", "energy_above_hull_meV_per_atom": 44, "magnetic_order": "none"}, "notes_on_the_results": {"notes": ["The plasma frequency is 4.76 eV at 6° from a, 4.57 along b and 4.34 at 6° from the normal to the ab plane, with a root mean square of 4.56. On their own k-mesh, these sums have 0.47 states per eV and atom at the Fermi level.", "The resistivity times λ is 13.0 × 10⁻¹⁶ Ω m² at 2° from a, 13.6 along b and 15.0 at 2° from the normal to the ab plane, with a harmonic mean of 13.8."]}, "run_times": {"this_property": ["r²SCAN single point with band energies, 8 runs (8 atoms, 324 k-points): from 6 s (bands at 320 k-points) to 24 s (bands at 1,435 k-points) on 16 vCPUs (AMD EPYC), summing to 1.8 min.", "BoltzTraP2, band interpolation and Boltzmann transport, 4 runs (8 atoms, 8 bands): from 5 s (155 irreducible k-points) to 42 s (2,869 irreducible k-points) on 4 vCPUs (AMD EPYC), summing to 59 s.", "Together these used 32 vCPU-minutes."]}}